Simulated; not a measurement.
{"formula": "CoIrO4", "space_group": "Cmmm", "property": "band gap", "method": {"name": "HSE06, without phonons or spin–orbit coupling", "program": "dft", "known_error": "In our tests on 44 magnetic insulators of 3d metals, HSE06 missed the measured gap, mostly an edge of absorption, by 0.7 eV on average, and was usually too wide."}, "notes": ["Those differ slightly, which adds to the error of any difference between the runs, and can by itself fail a check.", "The least direct gap is taken within one spin.", "HSE06 with spin–orbit coupling isn't set up here for magnets.", "Spin–orbit coupling, which is left out, may change this gap.", "An atomic sphere holds only a third to three quarters of a 4d or 5d ion's spin.", "Coordinates of k are in the reciprocal axes of the conventional cell.", "The remaining notes are on the crystal's structure and ground state.", "The magnetic orders were compared without spin–orbit coupling, which is strong on Ir, and can change which is lowest.", "r²SCAN+U can choose the wrong magnetic order, or give one to a crystal that really has none."], "caution": "Some of these results are doubtful; see the notes after them.", "values": {"band_gap_eV": 0.64, "gap_type": "between opposite spins", "valence_top_at": "zone-boundary point k = (0, 1, 0)", "conduction_bottom_at": "zone-boundary point k = (0.5, 0.5, 0)", "least_direct_gap_eV": 0.79, "least_direct_gap_at": "zone-boundary point k = (0, 1, 0)", "band_gap_with_spin_orbit_eV": null, "sizes_of_the_largest_moments_within_atomic_spheres_μB": {"Co": 3.04, "Ir": 0.72}}, "structure": {"cell": {"a": 6.246, "b": 6.443, "c": 3.107}, "sites": [["Co", "2a", 0, 0, 0], ["Ir", "2c", 0.5, 0, 0.5], ["O", "4h", 0.2042, 0, 0.5], ["O", "4i", 0, 0.3091, 0]], "relaxed_in": "r²SCAN+U (U = 2.3 eV on Co)", "starting_structure": "a calculated one, made by putting other elements into a structure from the Materials Project or the Crystallography Open Database and relaxing it with the learned potential PET-OMat"}, "ground_state": {"method": "r²SCAN+U", "program": "dft", "energy_above_hull_meV_per_atom": 15, "band_gap_eV": 0.0, "band_gap_with_spin_orbit_eV": 0.0, "magnetic_order": "ferrimagnetic", "kind_of_order_is_decided_in_this_method": false}, "notes_on_the_results": {"notes": ["The valence top is in the minority spin, and the conduction bottom in the other.", "HSE06 can hold up moments and open a false gap in a compound of a 4d or 5d metal that is really a metal, as many ruthenates and molybdates are.", "The structure was relaxed as a metal's, since r²SCAN+U leaves it no gap.", "The remaining notes are on the crystal's structure and ground state.", "The crystal lies 15 meV per atom above another structure of this formula, one from Alexandria in space group I4_1md.", "The magnetic order is undecided, since the states that were compared may fill their orbitals differently.", "The crystal comes out as a metal with its U, which suits insulators: a U favours moments, and an order of charges or orbitals that would open a gap can be missed."]}, "run_times": {"this_property": ["HSE06 single point with band energies, 3 runs (6 atoms, 216 k-points, spin-polarised): from 28 s (bands at 1 k-point) to 32 s (bands at 4 k-points) on 16 vCPUs (AMD EPYC), summing to 89 s.", "PBEsol+U single point, 5 runs (6 atoms, 54 k-points, spin-polarised): 5 to 7 s each on 4 vCPUs (AMD EPYC), summing to 30 s.", "PBEsol+U search for the lowest filling of the orbitals (6 atoms, 54 k-points, spin-polarised, light settings): 15 s on 4 vCPUs (AMD EPYC).", "HSE06 single point with band energies (6 atoms, 216 k-points, bands at 8 k-points, spin-polarised): 4.8 min on 16 vCPUs (AMD EPYC).", "Together these used 1.7 vCPU-hours."]}}